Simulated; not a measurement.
{"formula": "Mg9InSn2", "space_group": "P4/mmm", "property": "Bader charges", "method": {"name": "r²SCAN, with Bader's analysis of the density", "program": "our DFT code", "known_error": "In our tests on over 100 crystals, our DFT code's and VASP's mean charges of an element differed by 0.01 e in the median, and by about 0.3 e at most, in perchlorates, where our DFT code's match a calculation with all the electrons."}, "notes": ["A Bader charge is not an oxidation state: in a salt it's usually smaller, and in an alloy it also counts how the atoms share the space.", "Our own script averages the atoms' charges, and gives any maximum of the density on a bond between two like atoms of a non-metal or metalloid to those atoms.", "Electrons between the atoms, as in an electride, count as an atom's unless the density has a maximum there.", "The values leave out spin–orbit coupling."], "values": {"mean_charges_e": {"Mg": 1.18, "In": -3.52, "Sn": -3.55}, "mean_basin_volumes_Å3": {"Mg": 10.4, "In": 56.7, "Sn": 57.5}}, "structure": {"cell": {"a": 4.458, "c": 13.364}, "sites": [["Mg", "1a", 0, 0, 0], ["Mg", "2e", 0, 0.5, 0.5], ["Mg", "2g", 0, 0, 0.3333], ["Mg", "4i", 0, 0.5, 0.166], ["In", "1c", 0.5, 0.5, 0], ["Sn", "2h", 0.5, 0.5, 0.3331]], "relaxed_in": "r²SCAN", "starting_structure": "a calculated one from the Alexandria database"}, "ground_state": {"method": "r²SCAN", "program": "our DFT code", "energy_above_hull_meV_per_atom": 38, "magnetic_order": "none"}, "run_times": {"this_property": ["Our DFT code, r²SCAN single point with Bader charges (12 atoms, 324 k-points): 26 s on 4 vCPUs (AMD EPYC)."]}}